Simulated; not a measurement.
{"formula": "AgV2O6", "space_group": "C2/c", "property": "refractive index and optical absorption", "method": {"name": "r²SCAN by independent particles, moved to HSE06's gap, without excitons, local fields, phonons or spin–orbit coupling", "program": "dft", "known_error": "We have no test on magnets, and in our tests on 54 other crystals with direct gaps over 1.2 eV, it missed the refractive index measured below the gap by 3% on average."}, "notes": ["The onsets share the error of HSE06's gap. We have no test on such magnets, and in our tests on 44 magnetic insulators of 3d metals HSE06 missed the measured gap by 0.7 eV on average.", "Coordinates of k are in the reciprocal axes of the conventional cell.", "The remaining notes are on the crystal's structure and ground state.", "r²SCAN can choose the wrong magnetic order, or give one to a crystal that really has none."], "caution": "Some of these results are doubtful; see the notes after them.", "values": {"refractive_index_at_long_wavelengths": 2.31, "electronic_permittivity": 5.34, "refractive_index_at_589_nm": 2.26, "refractive_index_at_589_nm_by_polarisation": {"at 21° from a": 2.08, "along b": 2.26, "at 45° from c": 2.47}, "birefringence_at_long_wavelengths": 0.289, "birefringence_at_589_nm": 0.384, "abbe_number": null, "onset_of_direct_absorption_at_1_per_μm_eV": 1.87, "onset_above_band_gap_eV": 0.08, "onset_of_direct_absorption_at_10_per_μm_eV": 1.9, "direct_absorption_at_589_nm_per_μm": 17, "efficiency_of_an_ideal_solar_cell_0.5_μm_thick_by_direct_absorption_percent": 23.2}, "structure": {"cell": {"a": 10.997, "b": 9.182, "c": 5.803, "beta": 113.76}, "sites": [["Ag", "4e", 0, 0.1055, 0.25], ["V", "8f", 0.212, 0.4111, 0.2328], ["O", "8f", 0.1191, 0.0839, 0.6338], ["O", "8f", 0.1525, 0.4936, 0.9319], ["O", "8f", 0.1607, 0.2426, 0.2067]], "relaxed_in": "r²SCAN", "starting_structure": "a calculated one from the Alexandria database"}, "ground_state": {"method": "r²SCAN", "program": "dft", "energy_above_hull_meV_per_atom": 59, "magnetic_order": "antiferromagnetic"}, "notes_on_the_results": {"notes": ["Every transition is moved up by 1.30 eV, which makes the least direct gap 1.87 eV, as in HSE06. The band gap in HSE06 is 1.79 eV, and without phonons nothing is absorbed between the two.", "The transition across r²SCAN's least direct gap, at the zone-boundary point k = (1, 0, −0.5), is weak: its Kane energy 2|p|²/m is 0.06 eV, as a mean over polarisations. No transition at that point up to 3.0 eV higher has a mean Kane energy of 1 eV. But absorption is strong just above that gap, so the transition across the least direct gap doesn't describe the edge.", "Up to 9 eV, the mean ε₂, smoothed by 0.1 eV, has 5 peaks, of which the lowest in energy and the most prominent are 3.9 at 2.0 eV, 4.0 at 4.4 eV, 5.5 at 5.7 eV and 4.1 at 7.1 eV.", "Light of 589 nm lies above the direct gap, so the index there is the real part of a complex one, which we haven't tested and which can change fast with the wavelength. The mean index doesn't rise from 656 nm to 486, where it is 3.19 and 1.97, so it has no Abbe number.", "Sunlight (AM1.5G) offers 19.8 mA/cm² above the band gap of 1.79 eV, of which a film 500 nm thick on a mirror, with no reflection at its front, absorbs 16.9 by direct transitions. With only the radiative loss of a perfect absorber with that gap, a film's efficiency would be 23.2%. That is as uncertain as the absorption near the edge.", "The shift exceeds the gap that it corrects, so the strength of the absorption near the edge is uncertain. Where that absorption is strong, the index is uncertain too, even at long wavelengths. In a magnet one shift for all transitions is crude, and those within an ion's own shell, which colour many such crystals, are missing.", "The remaining notes are on the crystal's structure and ground state.", "Another structure of this formula, one built by analogy with a form of CuV₂O₆, in space group P-1, lies 42 meV per atom below the crystal.", "Without a U, the gap in r²SCAN of a compound with moments on an open d shell can be several times too narrow."]}, "run_times": {"this_property": ["HSE06 single point with band energies (18 atoms, 30 k-points, bands at 4 k-points, spin-polarised): 55 s on 16 vCPUs (AMD EPYC).", "r²SCAN single point with independent-particle optics (18 atoms, 144 k-points, 36-point k-mesh for the optics, 158 bands, k·p interpolation between the k-points, spin-polarised): 62 s on 16 vCPUs (AMD EPYC).", "r²SCAN single point with independent-particle optics (18 atoms, 144 k-points, 1 k-point for the optics, 44 empty bands, spin-polarised): 57 s on 16 vCPUs (AMD EPYC).", "Together these used 46 vCPU-minutes."]}}